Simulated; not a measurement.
{"formula": "InGa9Sn2", "space_group": "P4/mmm", "property": "electric field gradients and quadrupole couplings", "method": {"name": "r²SCAN", "program": "dft", "known_error": "In our tests on 74 crystals, 83 quadrupole couplings of various elements lay typically 10% from the measured ones, and within 25% four times in five, though small ones can be far off."}, "notes": ["The gradients are for atoms at rest. Vzz is the tensor's principal value of largest size. A coupling is the size of eQVzz/h, for the isotope's tabulated quadrupole moment Q (Stone, IAEA, INDC(NDS)-0833, 2021). A site's number counts its element's sites in the structure's order.", "Spin–orbit coupling is left out, which can move the gradients at and beside In and Sn. In our tests it moved some heavy elements' by next to nothing, and Bi's in Bi₂Se₃ by over half.", "The remaining notes are on the crystal's structure and ground state.", "r²SCAN puts grey tin, the reference for Sn, about 0.1 eV per atom too far below white tin, the metal (against the real difference in Mehl et al., arXiv:2010.07168). So a metal's formation energy can be about 0.1 eV too high for each Sn atom, as our fit to measured intermetallics also finds, with a wide scatter. That changes its energy above the hull only where elemental Sn is a competing phase."], "caution": "Some of these results are doubtful; see the notes after them.", "values": {"sites": {"In": {"Vzz_1e21_V_per_m2": 7.41, "asymmetry": 0.0, "isotope": "115In", "quadrupole_coupling_size_MHz": 138, "highest_NQR_line_MHz": 23.1}, "Ga1": {"Vzz_1e21_V_per_m2": 3.7, "asymmetry": 0.0, "Vzz_axis": "along c", "isotope": "69Ga", "quadrupole_coupling_size_MHz": 15.3, "highest_NQR_line_MHz": 7.65}, "Ga2": {"Vzz_1e21_V_per_m2": 2.59, "asymmetry": 0.82, "Vzz_axis": "along c", "isotope": "69Ga", "quadrupole_coupling_size_MHz": 10.7, "highest_NQR_line_MHz": 5.93}, "Ga3": {"Vzz_1e21_V_per_m2": 1.9, "asymmetry": 0.0, "Vzz_axis": "along c", "isotope": "69Ga", "quadrupole_coupling_size_MHz": 7.84, "highest_NQR_line_MHz": 3.92}, "Ga4": {"Vzz_1e21_V_per_m2": 3.7, "asymmetry": 0.48, "Vzz_axis": "along c", "isotope": "69Ga", "quadrupole_coupling_size_MHz": 15.3, "highest_NQR_line_MHz": 7.94}, "Sn": {"Vzz_1e21_V_per_m2": 1.31, "asymmetry": 0.0}}}, "structure": {"cell": {"a": 3.954, "c": 15.77}, "sites": [["In", "1a", 0, 0, 0], ["Ga", "1c", 0.5, 0.5, 0], ["Ga", "2e", 0, 0.5, 0.5], ["Ga", "2h", 0.5, 0.5, 0.2849], ["Ga", "4i", 0, 0.5, 0.155], ["Sn", "2g", 0, 0, 0.3541]], "relaxed_in": "r²SCAN", "starting_structure": "a calculated one from the Alexandria database"}, "ground_state": {"method": "r²SCAN", "program": "dft", "energy_above_hull_meV_per_atom": 158, "magnetic_order": "none"}, "notes_on_the_results": {"notes": ["At Ga2, a coarser mesh of k-points changes the gradient by 5%.", "By Löwdin's projections, Ga1's p orbital along the axis of Vzz holds 0.57 electrons, and the two across it 0.66 each on average; Ga2's p orbital along the axis of Vzz holds 0.58 electrons, and the two across it 0.63 each on average; Ga4's p orbital along the axis of Vzz holds 0.55 electrons, and the two across it 0.62 each on average. These counts move charge from anions to cations, so they compare only between sites with like neighbours, and to about 0.03 electron. In our tests an imbalance of under 0.2 electron followed the gradient poorly.", "At In and Sn, a coarser mesh of k-points may change the gradient by up to a quarter, or by 0.04 × 10²¹ V/m² where it is small.", "Where the asymmetry is near 1, Vzz's sign and axis say little.", "The remaining notes are on the crystal's structure and ground state.", "The crystal's relaxation moved far from the starting structure."]}, "run_times": {"this_property": ["r²SCAN single point with electric field gradients (12 atoms, 768 k-points): 16 s on 16 vCPUs (Intel Xeon).", "r²SCAN single point with electric field gradients (12 atoms, 392 k-points): 30 s on 4 vCPUs (Intel Xeon).", "r²SCAN single point (12 atoms, 392 k-points): 44 s on 4 vCPUs (Intel Xeon).", "Together these used 9.2 vCPU-minutes."]}}